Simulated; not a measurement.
{"material": "amorphous Al₄₆Hf₃₉Sc₁₅ oxide", "family": "amorphous high-κ oxides", "design": {"base": "Al", "second": "Hf", "second_percent": 39, "third": "Sc", "third_percent": 15, "fourth": null, "fourth_percent": 0, "nitrogen": 0}, "nominal_atomic_percent": {"Al": 17.07, "Hf": 14.47, "O": 62.89, "Sc": 5.57}, "method": "One cell of this glass, which learned potentials quenched from the melt and DFT then relaxed. One cell's values scatter about the glass's. Springs kept the hot anions from pairing. So fast a quench leaves more disorder than a real glass has, and the composition may really crystallise or unmix. VASP then calculated the cells in r²SCAN+rVV10 at one k-point, without spin. A cell counts as relaxed if no force is over 0.15 eV/Å. A learned potential proposes how the ions follow a strain or a field, and directions in which it slides are pinned. That can leave one cell's modulus a fifth too high. The moduli are Voigt's averages, an upper bound. Neighbours are counted within 1.32 times the cation's usual distance to its three nearest anions, and their means are over the cations. The mean bond length averages each kind of bond's median. The formation energy is from the elements' crystals and molecules, whose runs had their own cutoff and k-meshes, with no correction. The electrons' responses are plain r²SCAN's. The spectrum is of independent electrons on a finer mesh, with the empty bands raised by HSE06's shift. Tauc's line is fitted where α is 30,000 to 200,000 per cm, and no gap is given where it ends well below the cells' lowest transitions. The index is at 633 nm, from ε∞ in a finite field, with that spectrum's dispersion.", "check_against_measurements": {"summary": "Against measurements on dense films and bulk glasses of oxides and oxynitrides, this method's mean error, and its root-mean-square error in a change, were: density 1% low and 5% (45 cases); Young's modulus 18% low and 21% (29 cases); index 1% high and 3% (34 cases); dielectric constant κ 3% low and 37% (76 cases); Tauc gap 13% low and 23% (31 cases, and 1 with no value). Over amorphous materials of all sorts, they were 1% high and 2% for 50 bond lengths, and 1% high and 13% for 53 coordination numbers. No formation energy or thermal conductivity was compared.", "properties": {"density": {"bar": "met", "least_change_taken_as_resolved": "12%"}, "Young's modulus": {"bar": "missed, with an error in a change of 21% (23% among films), against a bar of 11% and 64% for predicting no change", "least_change_taken_as_resolved": "26%"}, "refractive index": {"bar": "missed, with an error in a change of 4.1% among films, against a bar of 3.5% and 19% for predicting no change", "least_change_taken_as_resolved": "7%"}, "dielectric constant κ": {"bar": "missed, with an error in a change of 37% (45% among films), against a bar of 15% and 90% for predicting no change", "least_change_taken_as_resolved": "57%"}, "Tauc gap": {"bar": "missed, with an error in a change of 23%, against a bar of 9% and 39% for predicting no change", "least_change_taken_as_resolved": "26%"}, "mean bond length": {"bar": "missed, with an error in a change of 2.7% among films, against a bar of 2% and 22% for predicting no change", "least_change_taken_as_resolved": "4%"}, "mean coordination number": {"bar": "missed, with an error in a change of 13% (15% among films), against a bar of 10% and 69% for predicting no change", "least_change_taken_as_resolved": "17%"}}}, "atoms_in_the_cell": {"Al": 16, "Hf": 14, "O": 61, "Sc": 6}, "density_g_per_cm3": 6.096, "youngs_modulus_gpa": 168.729, "mean_coordination": 5.389, "mean_bond_length_angstrom": 1.983, "formation_energy_ev_per_atom": -3.518, "bulk_modulus_gpa": 142.244, "shear_modulus_gpa": 64.781, "failures": [], "structure_from_the_learned_potential": {"cubic_cell_side_angstrom": 10.446, "positions_angstrom": {"Al": [[10.267, 1.685, 4.796], [7.037, 8.345, 2.963], [4.397, 7.674, 4.078], [9.103, 9.069, 4.608], [0.21, 10.294, 7.199], [2.453, 0.277, 9.396], [9.274, 7.377, 6.679], [1.428, 7.27, 4.583], [9.036, 6.04, 4.343], [3.0, 8.273, 6.962], [1.725, 10.127, 4.933], [5.182, 9.133, 8.216], [7.544, 2.561, 3.854], [7.849, 9.881, 7.071], [6.964, 8.807, 10.199], [6.61, 2.11, 6.561]], "Hf": [[2.035, 1.294, 1.973], [8.611, 5.717, 9.47], [4.924, 6.199, 7.898], [2.78, 3.329, 9.525], [4.74, 4.255, 4.61], [1.494, 6.233, 9.582], [5.946, 3.924, 9.934], [9.093, 0.609, 1.757], [1.417, 4.324, 3.969], [5.468, 1.338, 1.319], [3.056, 1.877, 6.332], [3.44, 5.808, 1.869], [8.426, 2.085, 9.164], [10.433, 4.578, 6.926]], "O": [[10.019, 7.556, 4.834], [9.151, 1.993, 3.311], [1.462, 4.34, 8.318], [4.434, 2.705, 0.279], [10.287, 5.268, 0.083], [1.442, 9.049, 6.4], [0.146, 3.312, 5.356], [5.093, 2.363, 5.573], [5.143, 5.344, 6.154], [8.263, 7.629, 9.767], [9.116, 3.81, 8.417], [1.063, 5.709, 5.527], [6.971, 2.261, 0.303], [5.627, 10.12, 0.336], [7.786, 4.738, 0.663], [8.801, 5.715, 6.07], [2.84, 3.622, 5.428], [3.093, 7.537, 5.228], [4.868, 8.065, 6.877], [9.489, 8.902, 7.623], [6.694, 5.464, 8.728], [3.49, 9.613, 8.346], [1.321, 1.131, 3.923], [6.621, 1.217, 3.053], [9.815, 0.018, 5.335], [2.37, 4.798, 0.392], [5.68, 8.895, 3.965], [8.332, 10.059, 0.205], [6.628, 2.579, 8.257], [7.871, 2.665, 5.534], [5.384, 7.838, 9.443], [0.443, 10.353, 1.626], [2.835, 6.837, 8.057], [1.407, 8.889, 3.693], [9.767, 4.881, 3.277], [6.554, 0.361, 6.175], [3.336, 4.171, 3.095], [2.816, 9.936, 0.642], [3.941, 1.08, 2.677], [9.519, 2.151, 0.473], [6.826, 9.643, 8.488], [1.189, 1.161, 6.407], [0.833, 10.273, 8.877], [10.14, 6.413, 8.066], [7.736, 6.798, 3.452], [6.507, 3.928, 3.411], [1.706, 6.245, 3.059], [5.165, 5.259, 0.896], [0.54, 7.809, 0.129], [4.327, 4.427, 8.744], [1.927, 1.755, 10.443], [6.455, 7.926, 1.382], [1.09, 3.104, 2.291], [8.422, 9.443, 3.05], [3.649, 7.937, 2.471], [2.886, 7.172, 0.352], [3.21, 1.721, 8.273], [7.972, 8.502, 5.862], [3.456, 0.129, 5.335], [4.982, 6.092, 3.489], [8.951, 0.817, 7.732]], "Sc": [[5.295, 0.37, 4.503], [6.663, 5.583, 2.178], [9.877, 3.938, 1.471], [1.67, 8.505, 1.677], [4.396, 8.528, 0.663], [9.835, 9.043, 9.656]]}}, "structure_relaxed_by_dft": {"cubic_cell_side_angstrom": 10.439, "positions_angstrom": {"Al": [[10.286, 1.669, 4.811], [7.036, 8.345, 2.961], [4.396, 7.665, 4.075], [9.109, 9.059, 4.604], [0.208, 10.294, 7.192], [2.453, 0.282, 9.395], [9.268, 7.372, 6.679], [1.421, 7.252, 4.576], [9.019, 6.027, 4.345], [2.998, 8.273, 6.955], [1.754, 10.097, 4.92], [5.177, 9.131, 8.208], [7.555, 2.564, 3.85], [7.846, 9.873, 7.06], [6.958, 8.801, 10.189], [6.602, 2.115, 6.558]], "Hf": [[2.037, 1.293, 1.977], [8.603, 5.711, 9.449], [4.915, 6.194, 7.893], [2.768, 3.328, 9.528], [4.741, 4.246, 4.6], [1.492, 6.23, 9.572], [5.939, 3.922, 9.928], [9.082, 0.613, 1.766], [1.42, 4.315, 3.96], [5.466, 1.336, 1.314], [3.049, 1.879, 6.327], [3.435, 5.799, 1.863], [8.418, 2.079, 9.163], [10.425, 4.569, 6.913]], "O": [[10.013, 7.539, 4.825], [9.162, 1.978, 3.329], [1.456, 4.337, 8.317], [4.421, 2.713, 0.297], [10.273, 5.276, 0.08], [1.446, 9.06, 6.401], [0.146, 3.309, 5.342], [5.084, 2.357, 5.57], [5.137, 5.334, 6.149], [8.259, 7.628, 9.748], [9.111, 3.806, 8.417], [1.061, 5.704, 5.527], [6.962, 2.262, 0.305], [5.62, 10.111, 0.327], [7.775, 4.734, 0.651], [8.794, 5.711, 6.075], [2.84, 3.625, 5.423], [3.083, 7.545, 5.216], [4.862, 8.06, 6.87], [9.491, 8.894, 7.616], [6.686, 5.462, 8.719], [3.485, 9.6, 8.353], [1.347, 1.126, 3.933], [6.636, 1.218, 3.038], [9.81, 0.014, 5.344], [2.359, 4.798, 0.396], [5.676, 8.887, 3.959], [8.315, 10.06, 0.21], [6.62, 2.577, 8.257], [7.853, 2.691, 5.533], [5.382, 7.825, 9.432], [0.445, 10.353, 1.637], [2.824, 6.834, 8.049], [1.397, 8.874, 3.686], [9.754, 4.878, 3.276], [6.561, 0.368, 6.165], [3.338, 4.148, 3.08], [2.818, 9.932, 0.646], [3.951, 1.058, 2.685], [9.498, 2.156, 0.477], [6.826, 9.628, 8.48], [1.174, 1.191, 6.416], [0.831, 10.273, 8.873], [10.138, 6.409, 8.058], [7.728, 6.796, 3.45], [6.498, 3.914, 3.392], [1.703, 6.229, 3.059], [5.162, 5.268, 0.893], [0.535, 7.808, 0.123], [4.312, 4.432, 8.75], [1.914, 1.753, 0.0], [6.454, 7.925, 1.379], [1.082, 3.098, 2.29], [8.421, 9.441, 3.051], [3.65, 7.925, 2.465], [2.878, 7.17, 0.347], [3.211, 1.718, 8.27], [7.971, 8.495, 5.854], [3.465, 0.123, 5.343], [4.971, 6.079, 3.49], [8.947, 0.815, 7.727]], "Sc": [[5.292, 0.375, 4.488], [6.661, 5.583, 2.171], [9.863, 3.943, 1.46], [1.665, 8.494, 1.666], [4.392, 8.517, 0.656], [9.823, 9.047, 9.654]]}}, "run_times": ["melt and quench on the learned potential PET-MAD-S 1.6 (with VASP's single points, to correct its pressure), 6 runs (97 to 102 atoms): 6,060 to 6,931 s each on 4 vCPUs (AMD EPYC).", "r²SCAN+rVV10 relaxation in VASP, 6 runs (97 to 102 atoms): 439 to 992 s each on 16 vCPUs (AMD EPYC, Intel Xeon).", "r²SCAN response to a field in VASP, 4 runs (97 to 102 atoms): 1,494 to 1,857 s each on 16 vCPUs (AMD EPYC).", "r²SCAN+rVV10 force constants in VASP, 4 runs (97 to 102 atoms): 513 to 896 s each on 16 vCPUs (AMD EPYC, Intel Xeon).", "r²SCAN+rVV10 elastic constants in VASP, 6 runs (97 to 102 atoms): 869 to 1,498 s each on 16 vCPUs (AMD EPYC).", "HSE06 levels in VASP, 4 runs (97 to 102 atoms): 208 to 270 s each on 16 vCPUs (AMD EPYC, Intel Xeon).", "r²SCAN optical spectrum in VASP, 4 runs (97 to 102 atoms): 518 to 948 s each on 16 vCPUs (AMD EPYC)."]}